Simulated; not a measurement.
{"formula": "LiDyP4O12", "space_group": "C2/c", "property": "orbital make-up of the electronic states", "method": {"name": "r²SCAN, with Löwdin's projections of the states", "program": "our DFT code", "known_error": "In our tests on 61 crystals, our DFT code and VASP agreed within 0.05 eV on a centre and 1 point on a share nine times in ten, but another choice of orbitals often changes a share by 10 to 60% of itself, and typically moves a centre by 0.1 eV, or by 0.3 for an early metal's d and 0.7 for a metal's p."}, "notes": ["Our DFT code projects the states on free atoms' orbitals, made orthogonal by Löwdin's method, and our own script averages over energy, so counts and shares are approximate.", "A shell's centre is the mean energy of the middle 80% of its filled states, over all its element's atoms, and its marks are the means around their 10% and 90% points. Its count includes its share of the bonds, so a formally empty shell has one too.", "What a shell has below the lowest energy that is counted, as in the 2s bands of N, O and F, is left out, so its count can be short.", "Energies are from the valence-band top, and states are counted down to −12 eV. A shell may have gaps between its marks, so its centre is a mean and needn't be a level. Weight in a distant band can pull a mark far out, and the centre too.", "The shares of the highest filled and the lowest empty state are means over any states that are degenerate with them. Those within 0.3 eV can differ, since a flatter band nearby can outweigh that state.", "The d shell of Dy is wide enough to take in part of the neighbours' states, so its weight in the filled states can be too high.", "The remaining notes are on the crystal's structure and ground state.", "Dy is calculated as trivalent, with its 4f electrons held in the core, so their moment and levels are left out. Its PAW file is pslibrary's, regenerated with an added f projector that was set by agreement with VASP.", "The gap in r²SCAN is usually too narrow, but the 4f levels that are left out, above all Pr's and Tb's, can really lie inside a wide gap, and make the real one narrower still."], "caution": "Some of these results are doubtful; see the notes after them.", "values": {"filled_shells": {"Dy 5d": {"electrons_per_atom": 1.1, "centre_eV": -3.27, "lower_mark_eV": -5.5, "upper_mark_eV": -0.8}, "P 3p": {"electrons_per_atom": 1.1, "centre_eV": -5.43, "lower_mark_eV": -9.7, "upper_mark_eV": -1.8}, "O 2p": {"electrons_per_atom": 5.0, "centre_eV": -2.57, "lower_mark_eV": -6.7, "upper_mark_eV": -0.4}}, "shares_within_0.3_eV_of_the_valence_band_top_percent": {"O 2p": 97, "P 3p": 1, "the rest": 2}, "shares_within_0.3_eV_of_the_conduction_band_bottom_percent": {"O 2p": 5, "P 3p": 1, "Dy 5d": 1, "the rest": 93}, "shares_of_the_highest_filled_state_percent": {"O 2p": 97, "P 3p": 1, "the rest": 2}, "shares_of_the_lowest_empty_state_percent": {"O 2p": 4, "P 3p": 1, "the rest": 95}}, "structure": {"cell": {"a": 16.247, "b": 7.015, "c": 9.567, "beta": 126.1}, "sites": [["Li", "4e", 0, 0.207, 0.25], ["Dy", "4e", 0, 0.7037, 0.25], ["P", "8f", 0.1372, 0.052, 0.1595], ["P", "8f", 0.1459, 0.3504, 0.597], ["O", "8f", 0.0647, 0.0028, 0.2025], ["O", "8f", 0.0698, 0.4167, 0.416], ["O", "8f", 0.1128, 0.2165, 0.0428], ["O", "8f", 0.128, 0.3842, 0.7303], ["O", "8f", 0.1563, 0.1257, 0.579], ["O", "8f", 0.2451, 0.0778, 0.3423]], "relaxed_in": "r²SCAN", "starting_structure": "a measured one from the Crystallography Open Database"}, "ground_state": {"method": "r²SCAN", "program": "our DFT code", "energy_above_hull_meV_per_atom": 0, "magnetic_order_without_4f_moments": "none"}, "notes_on_the_results": {"notes": ["The rest of the states lies in shells that aren't named, such as most elements' outer s, or in no orbital, as between the atoms. At the conduction-band bottom it is so large that the named shells are a poor description. Most metals' empty p shells aren't projected on, so their neighbours' counts and shares take in part of that weight."]}, "run_times": {"this_property": ["Our DFT code, r²SCAN single point with density of states (36 atoms, 5×5×5 k-mesh, 10×10×10 k-mesh for the density of states): 2.5 min on 16 vCPUs (AMD EPYC)."]}}